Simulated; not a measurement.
{"formula": "SrMgPd", "space_group": "Pnma", "property": "pair of antisites", "of": {"defect": "Mg and Sr on each other's sites", "charge": 0}, "method": {"name": "r²SCAN supercell, relaxed in a fixed cell", "program": "dft", "known_error": "It wasn't checked against measurement; in our tests larger cells changed it by up to 0.52 eV, and may change it by more where the two atoms aren't neighbours or leave their sites."}, "notes": ["Two nearby atoms of unlike elements, from among Mg, Pd and Sr, were exchanged in a supercell of 48 atoms that repeats every 11.7 Å, and all atoms were relaxed in the fixed cell."], "structure": {"cell": {"a": 7.646, "b": 4.453, "c": 8.794}, "sites": [["Sr", "4c", 0.0292, 0.25, 0.1782], ["Mg", "4c", 0.135, 0.25, 0.5593], ["Pd", "4c", 0.2797, 0.25, 0.8814]], "relaxed_in": "r²SCAN", "starting_structure": "a calculated one from the Materials Cloud three-dimensional crystals database, as copied in the data set Massive Atomic Diversity"}, "values": {"energy_to_exchange_two_nearby_atoms_eV": 1.13}, "ground_state": {"method": "r²SCAN", "program": "dft", "energy_above_hull_meV_per_atom": 0, "magnetic_order": "none"}, "notes_on_the_results": {"notes": ["The cheapest pair that stays exchanged is Mg–Sr (3.56 Å), whose exchange takes 1.13 eV.", "The mean distance to the atoms that were nearest to each site goes from 2.85 to 3.02 Å with Sr on Mg's site (4 Pd) and from 3.37 to 3.30 Å with Mg on Sr's site (1 Sr, 4 Mg and 5 Pd, which end at 2.88 to 3.59 Å). Those atoms are each site's nearest before the swap, and needn't be so afterwards. The only distance that shortens by 0.4 Å or more, to under 3.6 Å, is Mg–Pd, from 3.29 to 2.88 Å.", "A learned potential (PET-OMat) gave DFT its first guesses, and found no other low minimum by pushing the atoms around this pair, leaving aside any in which it goes back. Also relaxed: Mg–Sr (3.44 Å), 0.02 eV higher; Mg–Sr (3.67 Å), 0.03 eV higher; Mg–Pd (2.80 Å), 0.41 eV higher; Mg–Pd (2.77 Å), 0.44 eV higher; Mg–Pd (3.04 Å), 0.65 eV higher; Pd–Sr (4.32 Å), 3.61 eV higher. Part of that comparison is only on the relaxation's coarser k-points. Pd–Sr (3.21 Å), Pd–Sr (3.24 Å) and Pd–Sr (3.29 Å) don't count, since on relaxing one of the two atoms goes back to its own site."]}, "run_times": {"this_property": ["The learned potential PET-OMat, relaxations of a supercell with an antisite pair, 2 runs (48 atoms): 29 s (1 defect position) and 34 s (9 defect positions) on 16 vCPUs.", "r²SCAN relaxation in a fixed cell, 12 runs (48 atoms, 16 k-points): from 41 s (5 steps) to 2.9 min (17 steps) on 16 vCPUs (AMD EPYC), summing to 15 min.", "r²SCAN single point, 25 runs: from 15 s (12 atoms, 500 k-points) to 3.4 min (48 atoms, 5×5×5 k-mesh) on 16 vCPUs (AMD EPYC), summing to 48 min.", "r²SCAN single point (12 atoms, 64 k-points): 12 s on 4 vCPUs (AMD EPYC).", "Together these used 17 vCPU-hours.", "Its runs, timed or not, include those on the perfect crystal."]}}